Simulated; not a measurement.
{"formula": "Ca3Cd2P4", "space_group": "C2/m", "property": "relaxed structure and formation energy", "method": {"name": "r²SCAN", "program": "dft", "known_error": "On compounds other than oxides and halides in our tests, it missed measured formation enthalpies by 0.06 eV per atom and volumes by 1.6% on average. Its competing phases and elements may have used any of our builds. Put on one zero, their energies agreed within 0.13 meV per atom in nine of ten, but about one magnetic run in fifty ended in another state."}, "notes": ["A learned potential took the relaxation's first steps, and DFT finished it. No distortion of lower symmetry was looked for, except any that an order of spins or orbitals brings, so the crystal may be unstable against one.", "The hull is built from a list of measured and predicted phases of these elements, in the same method. Most of those were relaxed by a learned potential and then loosely by DFT, which in a few left the potential's cell as it was.", "A label such as Ca1 counts that element's sites, in the structure's order.", "The formation energy is relative to fcc Ca, hcp Cd and black P (measured enthalpies usually start from red P or else from white P, which lies higher).", "Our list of phases has no other structure of this formula, so none was compared."], "caution": "Some of these results are doubtful; see the notes after them.", "values": {"formation_energy_eV_per_atom": -0.919, "energy_above_hull_meV_per_atom": 52, "cohesive_energy_eV_per_atom": 3.36, "band_gap_eV": 0.0, "states_at_fermi_level_per_eV_per_atom": 0.04, "unenhanced_sommerfeld_coefficient_mJ_per_K2_per_mol_of_atoms": 0.11, "density_g_per_cm3": 3.87, "volume_Å3_per_atom": 22.34, "magnetic_order": "none", "dimensions_of_bonding": 3, "is_polar": false, "nearest_neighbours_Å": {"P–P": 2.26, "Cd–P": 2.61, "Ca–P": 2.87}, "neighbours": {"Ca1": "6 P (2 at 2.96 and 4 at 3.08 Å) and 4 Cd at 3.38 Å [CaP₆ octahedron, angles 86 to 94°]", "Ca2": "7 P at 2.87 to 3.35 Å and 3 Cd (1 at 3.35 and 2 at 3.38 Å)", "Cd": "4 P (2 at 2.61, 1 at 2.62 and 1 at 2.69 Å), 2 Cd at 3.24 Å and 5 Ca (1 at 3.35 and 4 at 3.38 Å) [CdP₄ tetrahedron, angles 105 to 115°]", "P1": "3 Cd (2 at 2.61 and 1 at 2.69 Å) and 4 Ca (1 at 2.87, 1 at 2.96 and 2 at 3.03 Å)", "P2": "1 P at 2.26 Å, 1 Cd at 2.62 Å (P–P–Cd 111°) and 6 Ca (2 at 2.97, 2 at 3.08 and 2 at 3.35 Å)"}, "shortest_distances_of_other_pairs_Å": {"Ca–Ca": 3.56}, "lowest_mixture_of_other_formulas": [{"formula": "CaCd2P2", "space_group": "P-3m1", "share_of_atoms": 0.556, "formation_energy_eV_per_atom": -0.721, "structure_is_from": "the Materials Project"}, {"formula": "CaP", "space_group": "P-62m", "share_of_atoms": 0.444, "formation_energy_eV_per_atom": -1.283, "structure_is_from": "the Materials Project"}], "energy_above_that_mixture_meV_per_atom": 52}, "structure": {"cell": {"a": 15.354, "b": 4.231, "c": 6.724, "beta": 113}, "sites": [["Ca", "2a", 0, 0, 0], ["Ca", "4i", 0.1427, 0, 0.5633], ["Cd", "4i", 0.3338, 0, 0.0275], ["P", "4i", 0.2089, 0, 0.2187], ["P", "4i", 0.4962, 0, 0.6647]], "relaxed_in": "r²SCAN", "before_relaxation": {"source": "a calculated one from the Open Quantum Materials Database", "space_group": "C2/m", "cell": {"a": 15.345, "b": 4.234, "c": 6.736, "beta": 112.95}, "sites": [["Ca", "2a", 0, 0, 0], ["Ca", "4i", 0.1421, 0, 0.5644], ["Cd", "4i", 0.3337, 0, 0.0265], ["P", "4i", 0.2091, 0, 0.2228], ["P", "4i", 0.4952, 0, 0.6639]]}}, "notes_on_the_results": {"notes": ["The states at the Fermi level are averaged over about 0.1 eV. Its bands overlap so little that this average may be what gives it most of them, so they and the Sommerfeld coefficient are only rough.", "Through its 6 P, Ca1 shares faces with 2 Ca, edges with 4 Ca and 4 Cd, and corners with 12 Ca (Ca–P–Ca 132 to 140°) and 2 Cd. Through its 7 P, Ca2 shares faces with 4 Ca, edges with 5 Ca and 3 Cd, and corners with 6 Ca and 7 Cd. Through its 4 P, Cd shares edges with 5 Ca and 2 Cd, and corners with 8 Ca and 2 Cd (Cd–P–Cd 108°).", "No moments survive from a start with parallel spins.", "It has no gap, as the valence and conduction bands overlap, by at least 0.12 eV.", "Its bands, in r²SCAN, touch or overlap only slightly, and that functional can close a real gap."]}, "run_times": {"relaxation_and_ground_state": ["The learned potential PET-MAD, first guess at the structure, which DFT may not use (9 atoms): 9 s on 4 vCPUs (Intel Xeon).", "r²SCAN single point, 2 runs (9 atoms): 12 s (160 k-points, light settings) and 15 s (48 k-points, spin-polarised) on 4 vCPUs (Intel Xeon).", "r²SCAN single point, 2 runs (9 atoms): 7 s (160 k-points, spin-polarised, light settings) and 22 s (480 k-points) on 16 vCPUs (Intel Xeon).", "r²SCAN relaxation (9 atoms, 192 k-points, 5 steps): 15 s on 16 vCPUs (Intel Xeon).", "r²SCAN single point with band energies (9 atoms, 243 k-points, bands at 296 k-points): 7 s on 16 vCPUs (AMD EPYC).", "r²SCAN single point with band energies, 2 runs (9 atoms, 243 k-points, bands at 22 k-points): 24 to 27 s each on 4 vCPUs (Intel Xeon).", "Together these used 19 vCPU-minutes."]}}